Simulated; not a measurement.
{"formula": "Mn3CAs", "space_group": "Cmcm", "property": "magnetic moments under pressure", "method": {"name": "r²SCAN, from cells of slightly less and more volume with the shape and atoms relaxed, at 0 K", "program": "dft", "known_error": "In our tests of r²SCAN on three strongly magnetic metals, the net moment's fall with pressure was within 12% of the measured one in two of them, but three times too small in YFe₂, and in 29 crystals whose d ln m/d ln V was 1 or more, another meta-GGA found no magnetic order in half, and typically differed by a factor of two in the rest."}, "notes": ["r²SCAN can give V, Cr or Mn moments that are too large, or that the real metal lacks, and may then make it far too soft. In one test, on ten metals in which a third or more of the atoms were of those elements and had at least 1 μB, three bulk moduli were 24 to 43% below the measured ones, and the rest within 18%.", "The remaining notes are on the crystal's structure and ground state.", "r²SCAN can give a metal moments that are too large, or that the real one lacks, and can choose the wrong order."], "values": {"log_moment_slope_with_log_volume": 1.11, "hydrostatic_bulk_modulus_GPa": 92.3}, "structure": {"cell": {"a": 3.133, "b": 10.38, "c": 7.592}, "sites": [["Mn", "4c", 0, 0.0488, 0.25], ["Mn", "8f", 0, 0.375, 0.0494], ["C", "4a", 0, 0, 0], ["As", "4c", 0, 0.7472, 0.25]], "relaxed_in": "r²SCAN", "starting_structure": "a calculated one from the Open Quantum Materials Database"}, "ground_state": {"method": "r²SCAN", "program": "dft", "energy_above_hull_meV_per_atom": 61, "magnetic_order": "antiferromagnetic"}, "notes_on_the_results": {"notes": ["With 2% less and more volume (steps of 0.02 in ln V), and the shape and atoms relaxed, in the same magnetic order, the pressure changes by +1.95 and −1.75 GPa, which is a bulk modulus of 92.3 GPa. Each 1% of volume changes a by 0.25%, b by 0.50% and c by 0.24%.", "The integral of the spin density's size, which is 2.04 μB per atom, changes by −2.25% when squeezed and by +2.17% when stretched, so d ln m/d ln V is 1.11."]}, "run_times": {"this_property": ["r²SCAN relaxation in a fixed cell, 8 runs (10 atoms, 800 k-points, spin-polarised): from 27 s (2 steps) to 59 s (4 steps) on 16 vCPUs (AMD EPYC), summing to 5.4 min."]}}